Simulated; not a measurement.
{"fragment": "H", "formula": "H", "covered_by": "H*, 18 in the cell, or 10.1 a nm²", "face": "Rh(211)", "about": "Part of a network of reactions for the thermal atomic layer deposition of Rh on itself. The slab was cut from the crystal at rev-vdW-DF2's lattice (a = 3.811 Å), and is 8.4 Å thick, with its lowest 50% of atoms held. It has (111) terraces three atoms wide, between (100) steps. In rev-vdW-DF2's tests of this slab with Cl, CO and an adatom, a finer k-mesh than the energies' moved an energy of adsorption by up to 0.02 eV (1.3%), a wider cell (where the site was the same) by 0.006 eV (0.4%), and more held layers by 0.03 eV (1.7%), where the percentages are of those energies' mean size. The clean slab has no moment in rev-vdW-DF2, but r²SCAN+rVV10 has a magnetic state that is 2 meV an atom lower, which isn't used.", "method": "Plane-wave PAW DFT in our DFT code. rev-vdW-DF2 made the structures and vibrations, from starts that learned potentials proposed, and r²SCAN+rVV10, optB88-vdW and RPBE are single points on those structures. optB88-vdW is close kin to rev-vdW-DF2, so their agreement shows little. RPBE has no dispersion, so it binds large fragments too weakly, to the slab and to each other. A star marks what is adsorbed. Energies are electronic, with no zero-point energy unless they say so. PET-MAD ran with D3 dispersion. The slab is Rh120, with its lowest 60 atoms held, in a cell of 1.78 nm² by 22.5 Å, with a dipole correction. Its k-mesh is 2×2 shifted for structures and 2×2 shifted for energies, which are extrapolated from a Gaussian smearing of 0.2 eV. Each energy had a search for lower electronic states. rev-vdW-DF2's also tested for a magnet, and the other methods have spin only where it found one. In a bond or a structure the slab's atoms are marked (s) and the layer's (l), and z is from the slab's highest atom under the layer alone. Atoms count as bonded within 1.22 times the sum of their covalent radii plus 0.1 Å, and hollows of different stacking aren't told apart. Wavenumbers are with the slab held still, so by the reduced mass the stretch of a bond to one of its atoms is too low, by up to about half where that atom is much the lighter. The layer is held still too, so the stretch of a heavy atom's bond to one of its light atoms can be several times too low. The layer's copies are spectators, and whatever the equation names is added to them. Every structure has that same count, which stay whole on the slab but are arranged anew, and its energy is taken against the layer alone, as its own search arranged it, which needn't be the lowest way. What is added can squeeze the spectators into the rest of a small cell, which can cost more than on a wide face at this coverage. Only a metal atom that is added, bare or in a complex, may bond to spectators, and not if one of its ligands is their like. Any other bond to one counts as another species, and so as another step. Whether such a layer would form, or last at a process's temperature, isn't tested here.", "the_layer_alone_in_rev-vdW-DF2": {"copies_by_their_bonds": {"H to 2 Rh": 10, "H to 3 Rh": 8}}, "known_errors": ["Against 9 binding energies of H, O and small molecules on Ru, Rh and Ir, derived from measurements, the mean absolute error was 0.33 eV (29% of the mean size) in rev-vdW-DF2, 0.49 (43%) in r²SCAN+rVV10, 0.33 (29%) in optB88-vdW and 0.29 (25%) in RPBE. In rev-vdW-DF2, all of them were too strong. RPBE's error is mostly that of NH₃ and two alkanes, which it binds too weakly or not at all. In rev-vdW-DF2, 7 differences between them of over 0.2 eV (0.61 on average) were 25% off, and 100% had the right sign. So rev-vdW-DF2 missed our pass mark (0.2 eV and 25%, with differences under 50% off and 85% right in sign). Trends between faces are barely tested. No measured case had a halogen, a precursor or a large ligand, or was on Mo or a compound.", "That check is of clean faces. Among spectators only two values were checked, water's binding among O on Ru and CO's barrier to burning among O on Rh (with 0.44 of a layer, against the measured 0.5), and the mean absolute error was 0.18 eV (20% of the mean size) in rev-vdW-DF2, 0.33 (37%) in r²SCAN+rVV10, 0.18 (21%) in optB88-vdW and 0.27 (30%) in RPBE. These are too few for a pass.", "A lower arrangement may exist. A fragment that is no step's reactant has seldom had such a start.", "Of 161 random states and tops on covered faces, a search twice as long from another seed found one lower by over 0.1 eV for 29 (18%), by 1.12 eV at most, and only a higher one for 25. It found one for 1 of the 2 that had none.", "In 14 random cases with no spin in the narrower cells, VASP's r²SCAN+rVV10 gave the saddles' heights over their two ends within 0.008 eV of this program's on average (1.0% of their mean size), and 0.04 eV at worst."], "search": "The learned potential PET-MAD relaxed 66 starts, and then 32 changes to the lowest. Another learned potential relaxed the lowest again. DFT relaxed 4 of the proposed structures.", "reaction": "0.5 H2(g) → H*", "its_energy_eV": {"covered": {"rev-vdW-DF2": -0.4, "r²SCAN+rVV10": -0.49, "optB88-vdW": -0.34, "RPBE": -0.25, "range": "0.24 eV, 65% of their mean size (0.15 eV without RPBE)", "signs": "agree"}, "clean": {"rev-vdW-DF2": -0.56, "r²SCAN+rVV10": -0.68, "optB88-vdW": -0.52, "RPBE": -0.43}}, "rise_from_the_clean_face_eV": {"rev-vdW-DF2": 0.16, "r²SCAN+rVV10": 0.19, "optB88-vdW": 0.18, "RPBE": 0.18, "range": "0.03 eV, 17% of their mean size (0.03 eV without RPBE)", "signs": "agree"}, "in_rev-vdW-DF2": {"bonded": "H to 2 Rh", "bonded_on_the_clean_face": "H to 2 Rh", "bonds_to_the_slab_Å": {"H1–Rh(s)": [1.76, 1.77]}, "bader_charge_e": -0.15, "work_function_eV": {"the_layer_alone": 5.7, "with_it": 5.7}, "wavenumbers_cm-1": "345 974 1323", "to_the_nearest_spectators_Å": ["H1–H(l) 2.69", "H1–H(l) 2.70", "H1–H(l) 3.33"], "structure_Å": "H1 0.00 0.00 1.03; Rh(s) -0.74 1.23 0.00; Rh(s) -0.22 -1.41 0.00; H(l) 0.50 -2.64 1.04; H(l) -0.51 2.65 1.02; H(l) 2.54 1.90 -0.01"}, "notes": ["Some of the clean face's values are from a cell of another width."], "run_times": ["a search for a fragment's layers with the learned potential PET-MAD (162 atoms): 3,652 s on 16 vCPUs (AMD EPYC).", "anneals by molecular dynamics, and relaxations with a learned potential, and not DFT (138 atoms): 184 s on one shared H100.", "relaxations with a learned potential, and not DFT, 2 runs (138 to 139 atoms): 1 s each on one shared H100.", "rev-vdW-DF2 relaxation of a slab in our DFT code, 8 runs (138 to 139 atoms): 109 to 447 s each on 16 vCPUs (AMD EPYC, Intel Xeon).", "rev-vdW-DF2 single point on a slab in our DFT code, with a search for lower electronic states, 4 runs (138 to 139 atoms): 77 to 1,341 s each on 16 vCPUs (AMD EPYC, Intel Xeon).", "a search for a fragment's poses with the learned potential PET-MAD (121 atoms): 96 s on 16 vCPUs (AMD EPYC).", "a search for a fragment's poses among spectators with the learned potential PET-MAD (139 atoms): 202 s on 16 vCPUs (Intel Xeon).", "r²SCAN+rVV10 single point on a slab in our DFT code, with a search for lower electronic states, 2 runs (138 to 139 atoms): 251 to 341 s each on 16 vCPUs (AMD EPYC, Intel Xeon).", "optB88-vdW single point on a slab in our DFT code, with a search for lower electronic states, 2 runs (138 to 139 atoms): 95 to 100 s each on 16 vCPUs (AMD EPYC).", "RPBE single point on a slab in our DFT code, with a search for lower electronic states, 2 runs (138 to 139 atoms): 79 to 198 s each on 16 vCPUs (AMD EPYC, Intel Xeon).", "rev-vdW-DF2 force constants of an adsorbate by finite differences in our DFT code (139 atoms): 449 s on 16 vCPUs (Intel Xeon)."]}